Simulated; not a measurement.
{"formula": "Ba2GeP2", "space_group": "P2_1/c", "property": "band gap under pressure", "method": {"name": "r²SCAN+rVV10, from cells of slightly less and more volume with the shape and atoms relaxed, at 0 K", "program": "dft", "known_error": "In our tests of r²SCAN on nine mostly stiff crystals without moments, the gap's dE/d ln V was on average 1.0 eV from the measured one and its dE/dP 7 meV per GPa, though a soft crystal's error per GPa can be many times that."}, "caution": "Some of these results are doubtful; see the notes after them.", "values": {"gap_slope_with_pressure_meV_per_GPa": -8.5, "gap_slope_with_log_volume_eV": 0.36, "least_direct_gap_slope_with_log_volume_eV": 0.44, "hydrostatic_bulk_modulus_GPa": 41.9}, "structure": {"cell": {"a": 8.561, "b": 9.536, "c": 7.493, "beta": 105.97}, "sites": [["Ba", "4e", 0.0077, 0.1427, 0.2611], ["Ba", "4e", 0.4805, 0.6628, 0.0993], ["Ge", "4e", 0.357, 0.0296, 0.9737], ["P", "4e", 0.2369, 0.5988, 0.6582], ["P", "4e", 0.2446, 0.096, 0.6726]], "relaxed_in": "r²SCAN+rVV10", "starting_structure": "a calculated one from the Materials Project"}, "ground_state": {"method": "r²SCAN+rVV10", "program": "dft", "energy_above_hull_meV_per_atom": 0, "band_gap_eV": 0.66, "magnetic_order": "none"}, "notes_on_the_results": {"notes": ["With 2% less and more volume (steps of 0.02 in ln V), and the shape and atoms relaxed, the pressure changes by +0.88 and −0.80 GPa, which is a bulk modulus of 41.9 GPa. Each 1% of volume changes a by 0.36%, b by 0.33% and c by 0.34%, and the angles too.", "The r²SCAN+rVV10 gap changes by −8 meV when squeezed and by +7 meV when stretched, so dE/d ln V is 0.36 eV and dE/dP is −8.5 meV per GPa.", "The least direct gap changes by −10 meV when squeezed and by +8 meV when stretched, so its dE/d ln V is 0.44 eV and its dE/dP is −10.6 meV per GPa.", "A slope of under 1 eV in the volume is within the method's error, so even its sign is unsure.", "The remaining notes are on the crystal's structure and ground state.", "At its size, the gap in r²SCAN+rVV10 is typically 20 to 40% too narrow, by our tests, and can be under half the real one."]}, "run_times": {"this_property": ["r²SCAN+rVV10 relaxation in a fixed cell, 7 runs (20 atoms, 72 k-points): from 15 s (1 step) to 37 s (5 steps) on 16 vCPUs, summing to 3.4 min.", "r²SCAN+rVV10 single point with band energies, 3 runs (20 atoms, 40 k-points, bands at 59 k-points): 16 to 19 s each on 16 vCPUs (AMD EPYC), summing to 53 s.", "Together these used 68 vCPU-minutes."]}}